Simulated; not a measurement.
{"formula": "RbH2PO2", "space_group": "Pnma", "property": "point defect", "of": {"defect": "Ba on Rb's site"}, "method": {"name": "r²SCAN supercell at one k-point, searched from several starting structures in PBEsol, corrected for its size, and set against HSE06's band edges", "program": "VASP 6.6.1, with our DFT code for the band edges and the permittivity, and pydefect 0.10.1 for the correction"}, "notes": ["Charges from +1 to −1 were calculated, in a supercell of 48 atoms whose images lie 9.9 Å apart. There, at one mean-value k-point, away from Γ, VASP relaxed ten defect structures with PBEsol, and then, with r²SCAN, the best at each charge that the defect held. A relaxation stops, often at its first step in the second functional, once it is predicted to gain under 4 meV more in the first or 8 meV in the second, and that gain is counted. One that runs out of steps may have up to 50 meV left. The size correction (after Kumagai and Oba) uses a static permittivity of 4.4 to 4.8 by axis.", "Only the nearest neighbours are listed, so longer bonds may be left out.", "The remaining notes are on the crystal's structure and ground state.", "The gap in r²SCAN is typically 20 to 30% too narrow, by our tests."], "caution": "Some of these results are doubtful; see the notes after them.", "values": {"stable_charges": null, "transition_levels": null, "formation_energy_with_fermi_level_at_valence_band_top_eV": null, "formation_energy_with_fermi_level_in_mid_gap_eV": null}, "structure": {"cell": {"a": 7.887, "b": 6.444, "c": 7.528}, "sites": [["Rb", "4c", 0.1293, 0.25, 0.1394], ["H", "4c", -0.0177, 0.25, 0.5547], ["H", "4c", 0.2613, 0.25, 0.5509], ["P", "4c", 0.1232, 0.25, 0.6725], ["O", "8d", 0.1251, 0.0492, 0.7746]], "relaxed_in": "r²SCAN", "starting_structure": "a measured one from the Crystallography Open Database"}, "ground_state": {"method": "r²SCAN", "program": "our DFT code", "energy_above_hull_meV_per_atom": 37, "magnetic_order": "none"}, "notes_on_the_results": {"notes": ["The band edges are HSE06's, by our DFT code, 6.8 eV apart. Aligned by the mean electrostatic potential, HSE06's valence-band top lies 0.68 eV below r²SCAN's, and its conduction-band bottom 0.31 eV above r²SCAN's, whose gap is 5.79 eV with the supercell's settings. Unless it is said below, a deep level stays put while those edges move, so its depth changes by that edge's shift.", "The defect's levels aren't settled, since at a charge of −1 the whole cell rearranged. Started from the same rearrangement, the perfect supercell gains nothing that matters in PBEsol, so the rearrangement is the defect's own, and reaches too far for this cell.", "The study goes on without counting those runs of the defect, so none of the numbers below is settled. That leaves no calculated state at a charge of −1, though one there may be stable. It may lie far lower, so any formation energy below may be far too high, and any charge beyond those that were calculated is a guess. As the Fermi level rises through the gap, the defect's charge goes from +1 to 0. (+1/0) lies 4.66 eV above the valence-band top and 2.13 eV below the conduction-band bottom: its electron traps itself on and around one P (one with 2 H and 2 O neighbours). That comes from the closed shell's own orbital, counted from the band edge, which avoids the self-interaction that spreads such a carrier. This level moves with that edge, so HSE06's shift is no part of its depth.", "At a charge of +1, it has 6 O at 2.67 to 2.83 Å and 6 H at 3.09 to 3.48 Å, where Rb had 6 O at 2.86 to 3.04 Å and 6 H at 3.14 to 3.40 Å. At a charge of 0 the defect has the trapped electron. 32% of its orbital is on one P, with 40% in all on two O and 19% on one H nearby. The P's 2 bonds to H, of 1.42 Å, lengthen by between 0.03 and 0.20 Å, and its 2 bonds to O, of 1.51 Å, lengthen by between 0.06 and 0.10 Å. The P moves 0.31 Å relative to those neighbours.", "Formation energy, not settled: 0.56 eV with the Fermi level in mid-gap (−2.83 eV at the valence-band top and 1.82 eV at the conduction-band bottom), with chemical potentials, counted from the elements at 0 K, of −4.59 eV for Ba and −1.93 eV for Rb, in equilibrium with solid PH₃ from our own calculations, solid Rb₂HPO₃ (structure by analogy), solid RbH₂PO₄ from the Materials Project, solid Ba₂P₂O₇ from the Materials Project and solid RbPO₃ from the Materials Project. By these energies the crystal can't form from H₂ and O₂ at 1000 K and 1 bar (−0.71 eV for H and −1.10 eV for O), so, of the growths that its competing phases allow, the one that needs the least of those gases is taken, whether or not it is the best. Where the energy is below zero, the defect would form until it had moved the Fermi level. These energies put the crystal 37 meV per atom above its competing phases of other formulas, so it is taken as level with them, which narrows the chemical potentials' range or fixes them.", "At a charge of 0 the defect can capture a hole from the valence-band top, which frees 4.66 eV. Its luminescence isn't settled, since its levels aren't, so these numbers are only for information. The atoms then move, by 5.8 amu^½ Å in mass-weighted distance, and give 2.93 eV to phonons, so the emission peaks at 1.73 eV. Of that relaxation, 0.44 eV is the correction for the cell's size, mostly for the ions' polarisation beyond it. The motion and its forces are only those within the cell. By the forces that set off that motion, the phonons' mean energy is 88 meV, and so the Huang–Rhys factor is 33. That makes the band 1.20 eV wide at half its height in the cold, and 1.24 eV at 300 K. The two states' parabolas cross 0.26 eV up, which is the classical barrier to capture without light. Any error in HSE06's gap passes into these energies.", "At a charge of −1 at least one starting structure didn't settle, or rearranged the whole cell, and is left out.", "These further numbers aren't settled. A state at a charge of −1 isn't counted, since the whole cell rearranged. If it is counted, then by r²SCAN's own states, at +1 and −1, without the trapped one, (+1/−1) lies 1.52 eV below the conduction-band bottom."], "on_the_method": {"known_error": "Twenty donors' levels were 0.15 eV from measured ones on average, but the seven deeper than 0.1 eV were 0.4 off and the worst 1.4; formation energies were 0.5 eV off for Schottky and Frenkel pairs, nearly all in halides, and a like calculation of neutral oxygen vacancies was 0.8 eV off."}}, "run_times": {"this_property": ["Our DFT code, r²SCAN single point (24 atoms, 36 k-points): 13 s on 4 vCPUs (Intel Xeon).", "Our DFT code, HSE06 single point with band energies (24 atoms, 3×3×3 k-mesh, bands at 5 k-points): 2.6 min on 16 vCPUs (Intel Xeon).", "Our DFT code, r²SCAN single point with band energies (24 atoms, 54 k-points, bands at 4 k-points): 18 s on 4 vCPUs (Intel Xeon).", "Our DFT code, r²SCAN DFPT Γ-point phonons, permittivity and Born charges with their ground state (24 atoms, 36 k-points, further k-points of its own for the field's response): 31 s on 16 vCPUs (AMD EPYC).", "pydefect, finite-size charge corrections, 18 runs: 1 to 3 s each on 4 vCPUs, summing to 39 s.", "Its runs, timed or not, include those on the perfect crystal, and any on an element, but not those behind its hull of competing phases."]}}